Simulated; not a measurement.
{"fragment": "HCO", "formula": "CHO", "covered_by": "cymene*, 1 in the cell, or 0.6 a nm²", "abbreviations": {"cymene": "p-cymene, C10H14"}, "face": "Ru(0001)", "about": "Part of a network of reactions for the thermal atomic layer deposition of Ru on itself. The slab was cut from the crystal at rev-vdW-DF2's lattice (a = 2.711, c = 4.276 Å), and is 6.4 Å thick, with its lowest 50% of atoms held. In rev-vdW-DF2's tests of this slab with Cl, CO and an adatom, a finer k-mesh than the energies' moved an energy of adsorption by up to 0.01 eV (0.5%), a wider cell (where the site was the same) by 0.01 eV (0.6%), and more held layers by 0.07 eV (3.3%), where the percentages are of those energies' mean size.", "method": "Plane-wave PAW DFT in our DFT code. rev-vdW-DF2 made the structures and vibrations, from starts that learned potentials proposed, and r²SCAN+rVV10, optB88-vdW and RPBE are single points on those structures. optB88-vdW is close kin to rev-vdW-DF2, so their agreement shows little. RPBE has no dispersion, so it binds large fragments too weakly, to the slab and to each other. A star marks what is adsorbed. Energies are electronic, with no zero-point energy unless they say so. PET-MAD ran with D3 dispersion. The slab is Ru100, with its lowest 50 atoms held, in a cell of 1.59 nm² by 25 Å, with a dipole correction. Its k-mesh is 2×2 shifted for structures and 3×3 shifted for energies, which are extrapolated from a Gaussian smearing of 0.2 eV. Each energy had a search for lower electronic states. rev-vdW-DF2's also tested for a magnet, and the other methods have spin only where it found one. In a bond or a structure the slab's atoms are marked (s) and the layer's (l), and z is from the slab's highest atom under the layer alone. Atoms count as bonded within 1.22 times the sum of their covalent radii plus 0.1 Å, and hollows of different stacking aren't told apart. Wavenumbers are with the slab held still, so by the reduced mass the stretch of a bond to one of its atoms is too low, by up to about half where that atom is much the lighter. The layer is held still too, so the stretch of a heavy atom's bond to one of its light atoms can be several times too low. The layer's copies are spectators, and whatever the equation names is added to them. Every structure has that same count, which stay whole on the slab but are arranged anew, and its energy is taken against the layer alone, as its own search arranged it, which needn't be the lowest way. What is added can squeeze the spectators into the rest of a small cell, which can cost more than on a wide face at this coverage. Only a metal atom that is added, bare or in a complex, may bond to spectators, and not if one of its ligands is their like. Any other bond to one counts as another species, and so as another step. Whether such a layer would form, or last at a process's temperature, isn't tested here.", "the_layer_alone_in_rev-vdW-DF2": {"copies_by_their_bonds": {"C to 1 Ru (×5); H to 1 Ru": 1}}, "known_errors": ["Against 9 binding energies of H, O and small molecules on Ru, Rh and Ir, derived from measurements, the mean absolute error was 0.33 eV (29% of the mean size) in rev-vdW-DF2, 0.49 (43%) in r²SCAN+rVV10, 0.33 (29%) in optB88-vdW and 0.29 (25%) in RPBE. In rev-vdW-DF2, all of them were too strong. RPBE's error is mostly that of NH₃ and two alkanes, which it binds too weakly or not at all. In rev-vdW-DF2, 7 differences between them of over 0.2 eV (0.61 on average) were 25% off, and 100% had the right sign. So rev-vdW-DF2 missed our pass mark (0.2 eV and 25%, with differences under 50% off and 85% right in sign). Trends between faces are barely tested. No measured case had a halogen, a precursor or a large ligand, or was on Mo or a compound.", "That check is of clean faces. Among spectators only two values were checked, water's binding among O on Ru and CO's barrier to burning among O on Rh (with 0.44 of a layer, against the measured 0.5), and the mean absolute error was 0.18 eV (20% of the mean size) in rev-vdW-DF2, 0.33 (37%) in r²SCAN+rVV10, 0.18 (21%) in optB88-vdW and 0.27 (30%) in RPBE. These are too few for a pass.", "A lower arrangement may exist. A fragment that is no step's reactant has seldom had such a start.", "Of 161 random states and tops on covered faces, a search twice as long from another seed found one lower by over 0.1 eV for 29 (18%), by 1.12 eV at most, and only a higher one for 25. It found one for 1 of the 2 that had none.", "In 14 random cases with no spin in the narrower cells, VASP's r²SCAN+rVV10 gave the saddles' heights over their two ends within 0.008 eV of this program's on average (1.0% of their mean size), and 0.04 eV at worst."], "search": "The learned potential PET-MAD relaxed 73 starts, and then 32 changes to the lowest. Some were set aside, as it broke up (9 starts); it bonded to a spectator (5 starts). Another learned potential relaxed the lowest again. DFT relaxed 4 of the proposed structures.", "reaction": "CH4(g) + H2O(g) → HCO* + 2.5 H2(g)", "its_energy_eV": {"covered": {"rev-vdW-DF2": 1.18, "r²SCAN+rVV10": 1.29, "optB88-vdW": 1.12, "RPBE": 1.86, "range": "0.74 eV, 54% of their mean size (0.17 eV without RPBE)", "signs": "agree"}, "clean": {"rev-vdW-DF2": 1.14, "r²SCAN+rVV10": 1.23, "optB88-vdW": 1.13, "RPBE": 1.88}}, "rise_from_the_clean_face_eV": {"rev-vdW-DF2": 0.04, "r²SCAN+rVV10": 0.06, "optB88-vdW": -0.01, "RPBE": -0.02, "range": "0.08 eV, of values near zero (0.07 eV without RPBE)", "signs": "too near zero to tell"}, "in_rev-vdW-DF2": {"bonded": "C to 1 Ru; O to 1 Ru", "bonded_on_the_clean_face": "C to 2 Ru; O to 2 Ru", "bonds_to_the_slab_Å": {"C1–Ru(s)": [1.98], "O3–Ru(s)": [2.15]}, "own_bonds_Å": {"C1–H2": 1.11, "C1–O3": 1.28}, "bader_charge_e": -0.48, "bader_charges_e": {"C1": 0.56, "H2": 0.05, "O3": -1.08}, "work_function_eV": {"the_layer_alone": 4.25, "with_it": 4.18}, "wavenumbers_cm-1": "85 198 219 357 528 743 1214 1317 2823", "to_the_nearest_spectators_Å": ["O3–H(l) 2.66"], "structure_Å": "C1 0.00 0.00 1.85; H2 -0.32 0.51 2.79; O3 0.63 -1.09 2.02; Ru(s) -0.39 0.76 0.07; Ru(s) 0.97 -1.55 -0.05; H(l) -0.61 -3.44 1.86"}, "notes": ["Some of the clean face's values are from a cell of another width."], "doubts": ["Some of these results are doubtful; see the notes after them."], "notes_on_the_results": {"doubts": ["In rev-vdW-DF2 2 of 4 starts of HCO* didn't stay as they were. The lowest of those became CO* + H*, 1.12 eV below the given state, which may be short-lived.", "In rev-vdW-DF2 2 of 5 starts of HCO* on the clean face didn't stay as they were. The lowest of those became CO* + H*, 1.00 eV below the given state, which may be short-lived."]}, "run_times": ["a search for a fragment's layers with the learned potential PET-MAD (244 atoms): 3,726 s on 16 vCPUs (AMD EPYC).", "anneals by molecular dynamics, and relaxations with a learned potential, and not DFT (124 atoms): 136 s on one shared H100.", "relaxations with a learned potential, and not DFT, 2 runs (124 to 127 atoms): 2 to 3 s each on one shared H100.", "rev-vdW-DF2 relaxation of a slab in our DFT code, 9 runs (124 to 127 atoms): 252 to 572 s each on 16 vCPUs (AMD EPYC, Intel Xeon).", "a run of our DFT code that needed more memory (124 atoms): 637 s on 16 vCPUs (AMD EPYC).", "rev-vdW-DF2 single point on a slab in our DFT code, with a search for lower electronic states (124 atoms): 344 s on 32 vCPUs (AMD EPYC).", "a search for a fragment's poses with the learned potential PET-MAD (103 atoms): 257 s on 16 vCPUs (AMD EPYC).", "a search for a fragment's poses among spectators with the learned potential PET-MAD (127 atoms): 619 s on 16 vCPUs (AMD EPYC).", "r²SCAN+rVV10 single point on a slab in our DFT code, with a search for lower electronic states, 2 runs (124 to 127 atoms): 345 to 449 s each on 16 vCPUs (AMD EPYC).", "optB88-vdW single point on a slab in our DFT code, with a search for lower electronic states, 2 runs (124 to 127 atoms): 95 to 119 s each on 16 vCPUs (AMD EPYC).", "RPBE single point on a slab in our DFT code, with a search for lower electronic states, 2 runs (124 to 127 atoms): 77 to 98 s each on 16 vCPUs (AMD EPYC).", "rev-vdW-DF2 single point on a slab in our DFT code, with a search for lower electronic states, 3 runs (124 to 127 atoms): 85 to 1,157 s each on 16 vCPUs (AMD EPYC, Intel Xeon).", "rev-vdW-DF2 force constants of an adsorbate by finite differences in our DFT code (127 atoms): 689 s on 16 vCPUs (AMD EPYC)."]}